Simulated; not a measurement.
{"formula": "KPF6", "space_group": "R-3", "property": "electric field gradients and quadrupole couplings", "method": {"name": "r²SCAN", "program": "dft", "known_error": "In our tests on 74 crystals, 83 quadrupole couplings of various elements lay typically 10% from the measured ones, and within 25% four times in five, though small ones can be far off."}, "notes": ["The gradients are for atoms at rest. Vzz is the tensor's principal value of largest size. A coupling is the size of eQVzz/h, for the isotope's tabulated quadrupole moment Q (Stone, IAEA, INDC(NDS)-0833, 2021).", "The remaining notes are on the crystal's structure and ground state.", "The gap of a halide in r²SCAN is typically 25 to 35% too narrow, by our tests."], "values": {"sites": {"K": {"Vzz_1e21_V_per_m2": 0.134, "asymmetry": 0.0, "Vzz_axis": "along c", "isotope": "39K", "quadrupole_coupling_size_MHz": 0.196, "highest_NQR_line_MHz": 0.098}, "P": {"Vzz_1e21_V_per_m2": -0.059, "asymmetry": 0.0}, "F": {"Vzz_1e21_V_per_m2": 19.2, "asymmetry": 0.08}}}, "structure": {"cell": {"a": 7.142, "c": 7.031}, "sites": [["K", "3a", 0, 0, 0], ["P", "3b", 0, 0, 0.5], ["F", "18f", 0.0707, 0.2092, 0.6337]], "relaxed_in": "r²SCAN", "starting_structure": "a calculated one from the Materials Project"}, "ground_state": {"method": "r²SCAN", "program": "dft", "energy_above_hull_meV_per_atom": 0, "magnetic_order": "none"}, "run_times": {"this_property": ["r²SCAN single point with electric field gradients (8 atoms, 432 k-points): 9 s on 4 vCPUs (Intel Xeon)."]}}